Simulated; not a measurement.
{"formula": "K4(Se2)(SeH)2", "space_group": "C2/m", "property": "effective masses", "method": {"name": "r²SCAN+rVV10 without spin–orbit coupling or phonons, as the bare bands' conductivity masses, averaged over each edge's carriers at 300 K", "program": "The DFT code and BoltzTraP2 26.3.1", "known_error": "In our tests against HSE06 with spin–orbit coupling, r²SCAN's mean masses were 8% off for the electrons of 12 semiconductors and 13% off for the holes of nine, which were mostly too light."}, "notes": ["A carrier's mass is the harmonic mean over directions.", "The distance to the next band is the least at one k-point, among the states within 0.1 eV of the edge.", "Coordinates of k are in the reciprocal axes of the conventional cell.", "The remaining notes are on the crystal's structure and ground state.", "The gap in r²SCAN+rVV10 is typically 20 to 30% too narrow, by our tests."], "values": {"electron_mass_mₑ": 0.74, "electron_masses_by_direction_mₑ": {"at 19° from c": 0.44, "along b": 0.66, "at 19° from the normal to the bc plane": 3.6}, "electron_density_of_states_mass_mₑ": 1.3, "effective_density_of_conduction_states_at_300_K_per_cm3": 3.9e+19, "conduction_bottom_at": "near k = (0.23, 0, −0.41)", "distance_to_the_next_conduction_band_eV": 0.75, "hole_mass_mₑ": 1.9, "hole_masses_by_direction_mₑ": {"along b": 0.85, "at 2° from a": 2.8, "at 2° from the normal to the ab plane": 19}, "hole_density_of_states_mass_mₑ": 2.3, "effective_density_of_valence_states_at_300_K_per_cm3": 9e+19, "valence_top_at": "zone-boundary point k = (1, 0, 0)", "distance_to_the_next_valence_band_eV": 0.27}, "structure": {"cell": {"a": 11.316, "b": 4.781, "c": 11.101, "beta": 111.41}, "sites": [["K", "4i", 0.0842, 0, 0.3946], ["K", "4i", 0.3248, 0, 0.8769], ["H", "4i", 0.3113, 0, 0.2177], ["Se", "4i", 0.0441, 0, 0.9168], ["Se", "4i", 0.3638, 0, 0.3602]], "relaxed_in": "r²SCAN+rVV10", "starting_structure": "a calculated one from the Alexandria database"}, "ground_state": {"method": "r²SCAN+rVV10", "program": "dft", "energy_above_hull_meV_per_atom": 35, "magnetic_order": "none"}, "run_times": {"this_property": ["r²SCAN+rVV10 single point with band energies, 5 runs (10 atoms, 40 k-points): from 7 s (bands at 58 k-points) to 16 s (bands at 254 k-points) on 16 vCPUs (Intel Xeon), summing to 56 s.", "r²SCAN+rVV10 single point with band energies (10 atoms, 40 k-points, bands at 1 k-point): 7 s on 4 vCPUs (Intel Xeon).", "BoltzTraP2, band interpolation and Boltzmann transport (10 atoms, 4 bands, 474 irreducible k-points): 7 s on 4 vCPUs (Intel Xeon).", "Together these used 16 vCPU-minutes."]}}